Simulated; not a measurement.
{"formula": "Cr3Am(BO3)4", "space_group": "C2", "property": "relaxed structure and formation energy", "method": {"name": "r²SCAN+U (U = 1 eV on Cr)", "program": "dft", "known_error": "On oxides and halides with a U in our tests, it missed measured formation enthalpies by 0.03 eV per atom and volumes by 1% on average."}, "notes": ["DFT took every step of the relaxation. No distortion of lower symmetry was looked for, except any that an order of spins or orbitals brings, so the crystal may be unstable against one.", "The values with spin–orbit coupling rest on a further run, with no atom moved and the spins started along c. All the others leave it out. With Pa to Cm we haven't tested the coupling's effect on the formation energy against measurement, and it can differ much between functionals and between programs.", "The hull is built from a list of measured and predicted phases of these elements, in the same method. Most of those were relaxed by a learned potential and then loosely by DFT, which in a few left the potential's cell as it was.", "The energies of the metals with a U, and of O₂, F₂ and Cl₂, each have a shift that is fitted to measured formation enthalpies.", "The density takes Am's mass number as 243.", "A label such as Cr1 counts that element's sites, in the structure's order.", "Nearly all the compounds of Am from which the hull is built are copies of like elements' compounds, so a missing competing phase is likelier than usual.", "A partly filled 5f shell has several states in r²SCAN, and a calculation can end in one that is up to 0.1 eV per atom above the lowest, with another gap and another ranking of the magnetic orders. An order of the 5f electrons can distort a crystal far more here than it really does: in our tests it strained a cubic one by 3.5%. In our tests against measurement, r²SCAN bound trivalent americium too weakly, by about 0.8 eV for each Am atom, and tetravalent by 0.4. So it can make americium divalent where it really isn't.", "The moments on americium are the spins alone, without the orbital moment. In trivalent americium, the usual kind, the orbital moment cancels the spin, so americium may really have no moment.", "Americium has no stable isotope, so this crystal is radioactive.", "Its two gaps alone don't show whether spin–orbit coupling has inverted the bands.", "With spin–orbit coupling a gap in r²SCAN+U is usually too narrow, unless the bands are inverted, so it needn't be nearer the real one than the gap without.", "r²SCAN+U can choose the wrong magnetic order, or give one to a crystal that really has none."], "caution": "Some of these results are doubtful; see the notes after them.", "structure": {"cell": {"a": 7.35, "b": 9.599, "c": 6.051, "beta": 112.33}, "sites": [["Cr", "2a", 0, 0, 0], ["Cr", "4c", 0.2242, 0.3312, 0.562], ["Am", "2a", 0, 0.5418, 0], ["B", "2b", 0, 0.055, 0.5], ["B", "2b", 0, 0.6115, 0.5], ["B", "4c", 0.2233, 0.274, 0.0614], ["O", "2b", 0, 0.1988, 0.5], ["O", "2b", 0, 0.4667, 0.5], ["O", "4c", 0.0715, 0.9824, 0.353], ["O", "4c", 0.0887, 0.6768, 0.3665], ["O", "4c", 0.1732, 0.346, 0.2242], ["O", "4c", 0.2073, 0.1339, 0.0274], ["O", "4c", 0.2123, 0.8534, 0.086]], "relaxed_in": "r²SCAN+U (U = 1 eV on Cr)", "before_relaxation": {"source": "a guess, made by putting other elements into another crystal's structure, with its cell estimated from like compounds, by learned potentials and a fit to DFT's volumes", "space_group": "R32", "cell": {"a": 9.518, "c": 7.597}, "sites": [["Cr", "9d", 0.5547, 0, 0], ["Am", "3a", 0, 0, 0], ["B", "3b", 0, 0, 0.5], ["B", "9e", 0.4433, 0, 0.5], ["O", "9e", 0.5883, 0, 0.5], ["O", "9e", 0.8558, 0, 0.5], ["O", "18f", 0.0277, 0.2154, 0.185]]}}, "values": {"formation_energy_eV_per_atom": -2.68, "energy_above_hull_meV_per_atom": 14, "band_gap_eV": 0.66, "gap_is_direct": true, "least_direct_gap_eV": 0.66, "density_g_per_cm3": 5.33, "volume_Å3_per_atom": 9.87, "magnetic_order": "ferromagnetic", "kind_of_order_is_decided_in_this_method": false, "net_moment_μB_per_formula_unit": 15.0, "formation_energy_with_spin_orbit_eV_per_atom": -2.686, "band_gap_with_spin_orbit_eV": 0.41, "dimensions_of_bonding": 3, "is_polar": true, "nearest_neighbours_Å": {"B–O": 1.36, "Cr–O": 1.94, "Am–O": 2.38}, "neighbours": {"Cr1 and Cr2": "6 O at 1.94 to 2.02 Å [CrO₆ octahedron, angles 79 to 98°]", "Am": "6 O (2 at 2.38, 2 at 2.39 and 2 at 2.43 Å) [distorted AmO₆ trigonal prism; 2 more O at 2.97 Å]", "B1, B2 and B3": "3 O at 1.36 to 1.39 Å", "O1, O2, O3 and O7": "1 B at 1.38 to 1.39 Å and 2 Cr at 2.00 to 2.02 Å", "O4, O5 and O6": "1 B at 1.36 to 1.37 Å, 1 Cr at 1.94 to 1.96 Å (B–O–Cr 132 to 137°) and 1 Am at 2.38 to 2.43 Å"}, "shortest_distances_of_other_pairs_Å": {"Cr–Cr": 3.09, "Cr–Am": 3.7}, "lowest_mixture_of_other_formulas": [{"formula": "CrBO3", "space_group": "R-3c", "share_of_atoms": 0.75, "formation_energy_eV_per_atom": -2.55, "structure_is_from": "the Materials Project"}, {"formula": "AmBO3", "space_group": "Cmcm", "share_of_atoms": 0.25, "formation_energy_eV_per_atom": -3.127, "structure_is_by_analogy": true}], "energy_above_that_mixture_meV_per_atom": 14}, "notes_on_the_results": {"notes": ["The crystal's relaxation began in space group R32 with 20 atoms in the primitive cell, and didn't keep that symmetry.", "Through its 6 O, each Cr shares edges with 2 Cr, and corners with 2 Am and 6 B. Through its 6 O, Am shares corners with 6 Cr and 6 B. Through its 3 O, B1 shares corners with 6 Cr. Through their 3 O, B2 and B3 each share corners with 4 Cr and 2 Am.", "The formation energy is relative to Cr's fitted energy, distorted double hcp Am (antiferromagnetic in r²SCAN, unlike the real metal), α-rhombohedral B and O₂'s fitted energy.", "No other structure of this formula was found to lie lower.", "The magnetic order is undecided, since the lowest states are too close to rank with confidence.", "Occupations of the d shells' natural orbitals, out of 1 for each spin, with U = 1 eV on Cr: Cr2, majority 0.98 × 3, 0.29 × 2 and minority 0.23, 0.22, 0.08 × 2, 0.07; Cr1, majority 0.98 × 3, 0.29 × 2 and minority 0.23, 0.22, 0.08 × 2, 0.07.", "The band gap is direct, at the zone-boundary point k = (0, 1, 0). Both edges of the gap belong to the majority spin. r²SCAN puts the filled 5f levels of americium too high and the empty ones too low, so the real gap may be much wider than r²SCAN's, as it was by 1.5 to 2 eV in our tests of three dioxides. Here k is in the reciprocal axes of the conventional cell."]}, "run_times": {"relaxation_and_ground_state": ["r²SCAN+U single point, 3 runs (20 atoms, spin-polarised): from 71 s (54 k-points) to 1.9 min (160 k-points, light settings) on 4 vCPUs (Intel Xeon), summing to 4.8 min.", "r²SCAN+U single point, 19 runs (spin-polarised): from 13 s (20 atoms, 180 k-points, light settings) to 5.0 min (40 atoms, 80 k-points, light settings) on 16 vCPUs, summing to 23 min.", "r²SCAN+U search for the lowest filling of the orbitals (20 atoms, 3×3×3 k-mesh, spin-polarised, light settings): 91 s on 4 vCPUs (Intel Xeon).", "r²SCAN+U relaxation, 3 runs (spin-polarised): from 91 s (20 atoms, 6×6×6 k-mesh, 7 steps) to 5.0 min (20 atoms, 100 k-points, 9 steps) on 16 vCPUs, summing to 12 min.", "r²SCAN+U single point with band energies, 3 runs (20 atoms, spin-polarised): from 53 s (4×4×4 k-mesh, bands at 13 k-points) to 3.0 min (6×6×6 k-mesh, bands at 188 k-points) on 16 vCPUs (Intel Xeon), summing to 5.6 min.", "r²SCAN+U+SOC single point with band energies, 2 runs (20 atoms, 4×4×4 k-mesh): 7.0 min (bands at 13 k-points) and 43 min (with a search for the band edges over many further k-points) on 16 vCPUs (Intel Xeon).", "Together these used 24 vCPU-hours."]}}